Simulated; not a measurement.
{"formula": "TiTa6Nb", "space_group": "Amm2", "property": "electric field gradients and quadrupole couplings", "method": {"name": "r²SCAN", "program": "dft", "known_error": "In our tests on 74 crystals, none a known magnet or with a U, 83 quadrupole couplings lay typically 10% from the measured ones, but small ones can be far off, and in four salts with nearly degenerate d orbitals Fe's Mössbauer splittings were mostly 1.6 to 3 times too large."}, "notes": ["The gradients are for atoms at rest. Vzz is the tensor's principal value of largest size. A coupling is the size of eQVzz/h, for the isotope's tabulated quadrupole moment Q (Stone, IAEA, INDC(NDS)-0833, 2021). A site's number counts its element's sites in the structure's order.", "Spin–orbit coupling is left out, which can move the gradients at and beside Ta. In our tests it moved some heavy elements' by next to nothing, and Bi's in Bi₂Se₃ by over half.", "The gradients are those of the magnetic state, whose order, uneven filling of the orbitals or slight distortion can give a site a gradient or an asymmetry that the structure's symmetry forbids. Where it makes a site's atoms differ, the largest is given. An NQR line leaves out the hyperfine field of that order, which would split it.", "The remaining notes are on the crystal's structure and ground state.", "r²SCAN can give a metal moments that are too large, or that the real one lacks, and can choose the wrong order."], "caution": "Some of these results are doubtful; see the notes after them.", "structure": {"cell": {"a": 3.3, "b": 9.328, "c": 9.327}, "sites": [["Ti", "2a", 0, 0, 0], ["Ta", "2a", 0, 0, 0.4982], ["Ta", "2b", 0.5, 0, 0.7472], ["Ta", "4d", 0, 0.2496, 0.2494], ["Ta", "4e", 0.5, 0.2485, 0.4995], ["Nb", "2b", 0.5, 0, 0.2502]], "relaxed_in": "r²SCAN", "starting_structure": "a calculated one from the Alexandria database"}, "values": {"sites": {"Ti": {"Vzz_1e21_V_per_m2": -0.46, "asymmetry": 0.27, "isotope": "49Ti", "quadrupole_coupling_size_MHz": 2.77, "highest_NQR_line_MHz": 0.589}, "Ta1": {"Vzz_1e21_V_per_m2": -2.76, "asymmetry": 0.83, "isotope": "181Ta", "quadrupole_coupling_size_MHz": 212, "highest_NQR_line_MHz": 42.0}, "Ta2": {"Vzz_1e21_V_per_m2": 5.18, "asymmetry": 0.99, "isotope": "181Ta", "quadrupole_coupling_size_MHz": 397, "highest_NQR_line_MHz": 76.0}, "Ta3": {"Vzz_1e21_V_per_m2": 2.8, "asymmetry": 0.53, "isotope": "181Ta", "quadrupole_coupling_size_MHz": 214, "highest_NQR_line_MHz": 44.6}, "Ta4": {"Vzz_1e21_V_per_m2": 5.69, "asymmetry": 0.9, "isotope": "181Ta", "quadrupole_coupling_size_MHz": 436, "highest_NQR_line_MHz": 85.4}, "Nb": {"Vzz_1e21_V_per_m2": -2.94, "asymmetry": 0.15, "Vzz_axis": "along b", "isotope": "93Nb", "quadrupole_coupling_size_MHz": 22.7, "highest_NQR_line_MHz": 3.78}}}, "ground_state": {"method": "r²SCAN", "program": "dft", "energy_above_hull_meV_per_atom": 38, "magnetic_order": "antiferromagnetic"}, "notes_on_the_results": {"notes": ["At Nb, a coarser mesh of k-points changes the gradient by 6%.", "By Löwdin's projections, Nb's d orbitals hold 4.47 electrons, and dxy + dx²−y² − (dxz + dyz)/2 − dz² is −0.01, with z along the axis of Vzz. These counts move charge from anions to cations, so they compare only between sites with like neighbours, and to about 0.03 electron. A positive imbalance makes Vzz more positive, but uneven p orbitals, which aren't counted, often outweigh it.", "At Ti, Ta1, Ta2, Ta3 and Ta4, a coarser mesh of k-points may change the gradient by up to a quarter, or by 0.04 × 10²¹ V/m² where it is small.", "Where the asymmetry is near 1, Vzz's sign and axis say little."]}, "run_times": {"this_property": ["r²SCAN single point with electric field gradients, 2 runs (16 atoms, spin-polarised): 81 s (320 k-points) and 2.1 min (640 k-points) on 16 vCPUs (AMD EPYC).", "r²SCAN single point (16 atoms, 320 k-points, spin-polarised): 96 s on 16 vCPUs (AMD EPYC).", "Together these used 80 vCPU-minutes."]}}